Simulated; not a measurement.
{"formula": "TiMnCoSi", "space_group": "F-43m", "property": "orbital make-up of the electronic states", "method": {"name": "r²SCAN, with Löwdin's projections of the states", "program": "our DFT code", "known_error": "In our tests on 61 crystals, our DFT code and VASP agreed within 0.05 eV on a centre and 1 point on a share nine times in ten, but another choice of orbitals often changes a share by 10 to 60% of itself, and typically moves a centre by 0.1 eV, or by 0.3 for an early metal's d and 0.7 for a metal's p."}, "notes": ["Our DFT code projects the states on free atoms' orbitals, made orthogonal by Löwdin's method, and our own script averages over energy, so counts and shares are approximate.", "A shell's centre is the mean energy of the middle 80% of its filled states, over all its element's atoms, and its marks are the means around their 10% and 90% points. Its count includes its share of the bonds, so a formally empty shell has one too.", "Energies are from the valence-band top, and states are counted down to −12 eV, or −17 for Ti 3d and Si 3p. A shell may have gaps between its marks, so its centre is a mean and needn't be a level. Weight in a distant band can pull a mark far out, and the centre too.", "The shares of the highest filled and the lowest empty state are means over any states that are degenerate with them. Those within 0.3 eV can differ, since a flatter band nearby can outweigh that state.", "The rest of the states lies in shells that aren't named, such as most elements' outer s, or in no orbital, as between the atoms. Most metals' empty p shells aren't projected on, so their neighbours' counts and shares take in part of that weight.", "The remaining notes are on the crystal's structure and ground state.", "r²SCAN puts the magnetic metals Cr, Fe and Co too low in energy beside many of their compounds, so one that has been made can seem unstable, most of all where that element is among its competing phases.", "In an intermetallic compound, boride, carbide or silicide of a transition metal, the gap in r²SCAN can be too wide as well as too narrow."], "values": {"filled_shells": {"Ti 3d": {"electrons_per_atom": 3.0, "centre_eV": -2.49, "lower_mark_eV": -5.5, "upper_mark_eV": -0.8}, "Mn 3d": {"electrons_per_atom": 6.2, "centre_eV": -1.35, "lower_mark_eV": -3.9, "upper_mark_eV": -0.5}, "Co 3d": {"electrons_per_atom": 8.0, "centre_eV": -2.3, "lower_mark_eV": -4.0, "upper_mark_eV": -0.9}, "Si 3p": {"electrons_per_atom": 3.1, "centre_eV": -4.33, "lower_mark_eV": -6.0, "upper_mark_eV": -1.9}}, "shares_within_0.3_eV_of_the_valence_band_top_percent": {"Mn 3d": 42, "Co 3d": 31, "Ti 3d": 16, "Si 3p": 3, "the rest": 9}, "shares_within_0.3_eV_of_the_conduction_band_bottom_percent": {"Co 3d": 47, "Mn 3d": 24, "Ti 3d": 20, "Si 3p": 4, "the rest": 5}, "shares_of_the_highest_filled_state_percent": {"Mn 3d": 31, "Co 3d": 29, "Ti 3d": 27, "Si 3p": 2, "the rest": 12}, "shares_of_the_lowest_empty_state_percent": {"Co 3d": 63, "Ti 3d": 20, "Si 3p": 6, "Mn 3d": 3, "the rest": 8}}, "structure": {"cell": {"a": 5.677}, "sites": [["Ti", "4a", 0, 0, 0], ["Mn", "4c", 0.25, 0.25, 0.25], ["Co", "4d", 0.75, 0.75, 0.75], ["Si", "4b", 0.5, 0.5, 0.5]], "relaxed_in": "r²SCAN", "starting_structure": "a calculated one from the Open Quantum Materials Database"}, "ground_state": {"method": "r²SCAN", "program": "our DFT code", "energy_above_hull_meV_per_atom": 65, "magnetic_order": "none"}, "run_times": {"this_property": ["Our DFT code, r²SCAN single point with density of states (4 atoms, 9×9×9 k-mesh, 17×17×17 k-mesh for the density of states): 14 s on 4 vCPUs (AMD EPYC)."]}}